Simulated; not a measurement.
{"formula": "NiAl6", "space_group": "Cmcm", "property": "relaxed structure and formation energy", "method": {"name": "r²SCAN", "program": "dft", "known_error": "On alloys and other crystals with few anions or none in our tests, it missed measured formation enthalpies by 0.05 eV per atom and volumes by 1.5% on average. Its competing phases and elements may have used any of our builds. Put on one zero, their energies agreed within 0.13 meV per atom in nine of ten, but about one magnetic run in fifty ended in another state."}, "notes": ["A learned potential took the relaxation's first steps, and DFT finished it. No distortion of lower symmetry was looked for, except any that an order of spins or orbitals brings, so the crystal may be unstable against one.", "The hull is built from a list of measured and predicted phases of these elements, in the same method. Most of those were relaxed by a learned potential and then loosely by DFT, which in a few left the potential's cell as it was.", "In our tests the cohesive energies of 22 transition metals missed by 0.4 eV per atom on average, and a compound carries its elements' errors in proportion.", "The states at the Fermi level are averaged over about 0.1 eV.", "A label such as Al1 counts that element's sites, in the structure's order.", "The formation energy is relative to ferromagnetic fcc Ni and fcc Al.", "Our list of phases has no other structure of this formula, so none was compared."], "values": {"formation_energy_eV_per_atom": -0.151, "energy_above_hull_meV_per_atom": 84, "cohesive_energy_eV_per_atom": 3.89, "band_gap_eV": 0.0, "states_at_fermi_level_per_eV_per_atom": 0.4, "unenhanced_sommerfeld_coefficient_mJ_per_K2_per_mol_of_atoms": 0.94, "density_g_per_cm3": 3.49, "volume_Å3_per_atom": 14.99, "magnetic_order": "none", "dimensions_of_bonding": 3, "is_polar": false, "nearest_neighbours_Å": {"Ni–Al": 2.43}, "neighbours": {"Ni": "10 Al at 2.43 to 2.62 Å", "Al1": "2 Ni at 2.61 Å and 9 Al at 2.72 to 2.89 Å", "Al2": "1 Ni at 2.43 Å and 10 Al at 2.55 to 2.89 Å", "Al3": "2 Ni at 2.48 and 2.62 Å and 9 Al (3 at 2.76 and 6 at 2.89 Å)"}, "lowest_mixture_of_other_formulas": [{"formula": "NiAl3", "space_group": "Pnma", "share_of_atoms": 0.571, "formation_energy_eV_per_atom": -0.412, "structure_is_from": "the Materials Project"}, {"formula": "Al", "share_of_atoms": 0.429}], "energy_above_that_mixture_meV_per_atom": 84}, "structure": {"cell": {"a": 7.532, "b": 6.295, "c": 8.849}, "sites": [["Ni", "4c", 0, 0.0328, 0.25], ["Al", "8e", 0.1812, 0, 0], ["Al", "8f", 0, 0.3577, 0.1026], ["Al", "8g", 0.1831, 0.7049, 0.25]], "relaxed_in": "r²SCAN", "before_relaxation": {"source": "a calculated one from the Alexandria database", "space_group": "Cmcm", "cell": {"a": 7.586, "b": 6.382, "c": 8.95}, "sites": [["Ni", "4c", 0, 0.0342, 0.25], ["Al", "8e", 0.181, 0, 0], ["Al", "8f", 0, 0.3577, 0.1023], ["Al", "8g", 0.1828, 0.7063, 0.25]]}}, "notes_on_the_results": {"notes": ["The relaxed crystal is itself among the listed phases, one built by analogy with a form of FeAl₆.", "No lower state came from starting with parallel or opposed spins."]}, "run_times": {"relaxation_and_ground_state": ["The learned potential PET-OMat, first guess at the structure, which DFT may not use (14 atoms): 12 s on 4 vCPUs (AMD EPYC).", "r²SCAN single point, 10 runs: from 5 s (14 atoms, 144 k-points, light settings) to 48 s (28 atoms, 72 k-points, spin-polarised, light settings) on 4 vCPUs, summing to 3.6 min.", "r²SCAN relaxation, 2 runs (14 atoms, 6 steps): 21 s (192 k-points) and 30 s (500 k-points) on 4 vCPUs (Intel Xeon 6975P-C).", "r²SCAN single point with band energies (14 atoms, 240 k-points, bands at 202 k-points): 18 s on 4 vCPUs (Intel Xeon 6975P-C).", "Together these used 20 vCPU-minutes."]}}